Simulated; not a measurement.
{"series": "The residual resistivity of Al3Nb (D022) as it loses its order", "what_changes": "the long-range chemical order, and lastly the lattice", "about": "These values are gathered from the members' own records, and the series may have further members that aren't given here. A pair of members is compared in the methods that have both. The methods disagree on it if two put it in opposite orders, each by more than any stated margin, and it's otherwise too close to tell if one is within that margin. Signs are counted likewise. A percentage is null where the mean size is within the margin. Agreement between methods doesn't show that they're right.", "quantities": [{"quantity": "the residual resistivity, in µΩ·cm", "methods_and_checks": ["The Kubo–Greenwood formula on plane-wave DFT in VASP, with our own extrapolation from an added scattering rate η to none, in three random supercells of about 200 sites, with their atoms at rest after relaxations by a learned potential and then PBEsol. The cells' scatter leaves a value unsure by several per cent or more, in all the methods alike, so close members' order is unsure. We didn't calculate whether a crystal would hold so much disorder. We compared about 680 of our results with about 3 defects for each 100 sites, in PBEsol, with the dilute limit by another method and program, which they needn't match exactly. In hosts with ample carriers, about 530 defects with no spin gave a median of 0.99 times that limit, with four fifths between 0.78 and 1.22 times, and all between 0.3 and 2.5. Another 70 weak scatterers, whose limit is under 5 µΩ·cm, gave 0.8 to 2.3 times, and 34 that were run with spin 0.2 to 1.9. In semimetals and other hosts with few carriers, 46 gave 0.1 to 3.3 times. That leaves out the cases that we call unresolved and ten whose guests lay in another place, and no larger amount was compared. The functionals share these errors, so their spread is no bound on them. This method narrowly passed its lab check on crystals. r²SCAN (or PBEsol, for three with moments) was off by a factor of 1.32 on average, where our limit for passing is 1.35, against the measured residual resistivities of 21 crystals with 2 to 26% of vacancies or solutes. It gave 0.6 to 1.3 times the measured value, but 3.5 times for one nitride whose perfect crystal is unstable. It put in the right order all ten pairs that differ only in amount, and whose measured values differ by over 20%. None had interstitials or exchanged atoms, and none was of NiAl, TiN, Ru, Mo, Rh or Ir."], "members": [{"member": "an order of 0.89", "note": "Above about 300 µΩ·cm, localisation and the functionals' too small gaps matter, so the true value may be far higher. The perfect crystal should give zero, but gives 37 µΩ·cm in r²SCAN, 58 µΩ·cm in PBEsol and 57 µΩ·cm in LDA, as the fit can take low transitions between a crystal's own bands for scattering. This value may be too high by about as much. The perfect crystal has few or slow carriers, which so few k-points sample poorly, so with few or weak defects the value may be off severalfold.", "r²SCAN": 366.0, "PBEsol": 348.0, "LDA": 349.0}, {"member": "an order of 0.75", "note": "The perfect crystal should give zero, but gives 37 µΩ·cm in r²SCAN, 58 µΩ·cm in PBEsol and 57 µΩ·cm in LDA, as the fit can take low transitions between a crystal's own bands for scattering. But these cells' spectrum in PBEsol is flat on average up to 0.3 eV, and each method's value is within 10% of what its lowest 0.05 eV gives with no fit, so the fit probably doesn't err so here. The perfect crystal has few or slow carriers, which so few k-points sample poorly, so with few or weak defects the value may be off severalfold.", "r²SCAN": 240.0, "PBEsol": 232.0, "LDA": 232.0}, {"member": "an order of 0.50", "note": "The perfect crystal should give zero, but gives 37 µΩ·cm in r²SCAN, 58 µΩ·cm in PBEsol and 57 µΩ·cm in LDA, as the fit can take low transitions between a crystal's own bands for scattering. But these cells' spectrum in PBEsol is flat on average up to 0.3 eV, and each method's value is within 10% of what its lowest 0.05 eV gives with no fit, so the fit probably doesn't err so here. The perfect crystal has few or slow carriers, which so few k-points sample poorly, so with few or weak defects the value may be off severalfold. A cell changed its shape by 6%, which a film's surroundings might not allow.", "r²SCAN": 167.0, "PBEsol": 160.0, "LDA": 159.0}, {"member": "an order of 0.00", "note": "A cell changed its shape by 8%, which a film's surroundings might not allow. So it may no longer have the named structure.", "r²SCAN": 132.0, "PBEsol": 127.0, "LDA": 127.0}], "agreement": {"margin": 2.0, "all methods": {"on_each_member's_sign": {"agree": 4, "disagree": 0}, "on_each_pair's_order": {"agree": 6, "disagree": 0}}, "PBEsol against r²SCAN": {"on_each_member's_sign": {"agree": 4, "disagree": 0}, "on_each_pair's_order": {"agree": 6, "disagree": 0}, "mean_difference": -9.5, "mean_absolute_difference_as_percent_of_the_mean_size": 4.2, "mean_absolute_difference_in_changes_between_members_as_percent_of_their_mean_size": 5.2}, "LDA against r²SCAN": {"on_each_member's_sign": {"agree": 4, "disagree": 0}, "on_each_pair's_order": {"agree": 6, "disagree": 0}, "mean_difference": -9.5, "mean_absolute_difference_as_percent_of_the_mean_size": 4.2, "mean_absolute_difference_in_changes_between_members_as_percent_of_their_mean_size": 4.6}}}]}